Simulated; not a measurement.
{"series": "The Σ9 (771)/(-5-57)[1-10] asymmetric tilt boundary in rock salt crystals", "what_changes": "the crystal", "about": "These values are gathered from the members' own records, and the series may have further members that aren't given here. A pair of members is compared in the methods that have both. The methods disagree on it if two put it in opposite orders, each by more than any stated margin, and it's otherwise too close to tell if one is within that margin. Signs are counted likewise. A percentage is null where the mean size is within the margin. Agreement between methods doesn't show that they're right.", "quantities": [{"quantity": "the boundary's energy, in J/m²", "methods_and_checks": [{"for": ["MgO"], "about": "DFT at 0 K in the DFT code, on the lowest form that a search with potentials found, but for any that was set aside. r²SCAN relaxed it, and HSE06 and PBEsol are single points, scaled to their own bulk volumes. The boundary has the crystal's own composition. The parted faces keep the boundary's repeat, or a small multiple of it, with no larger reconstruction, and may keep part of the boundary. A larger repeat or a further search may find a weaker cut. Too few measurements could be compared to pass or fail our energies of oxides' boundaries. The mean error of r²SCAN was 0.83 J/m² for 2 loosely measured polycrystals, MgO and Al₂O₃ (45% of their size). Two or three ordered boundaries stood for each."}, {"for": ["TiN"], "about": "DFT at 0 K in the DFT code, on the lowest form that a search with potentials found, but for any that was set aside. r²SCAN relaxed it, and PBEsol and RPBE are single points, scaled to their own bulk volumes. The boundary has the crystal's own composition. The parted faces keep the boundary's repeat, or a small multiple of it, with no larger reconstruction, and may keep part of the boundary. A larger repeat or a further search may find a weaker cut. Our energies of conducting compounds' boundaries have no lab check, as we found no usable measurement."}], "members": [{"member": "MgO", "r²SCAN": 2.674, "HSE06": 2.6, "PBEsol": 2.5}, {"member": "TiN", "note": "Few or none of the search's random starts led straight to this form, so a lower one may well exist.", "r²SCAN": 2.684, "PBEsol": 2.8, "RPBE": 2.174}], "agreement": {"margin": 0.02, "all methods": {"on_each_member's_sign": {"agree": 2, "disagree": 0}, "on_each_pair's_order": {"agree": 0, "disagree": 0, "too_close_to_tell": 1}}, "PBEsol against r²SCAN": {"on_each_member's_sign": {"agree": 2, "disagree": 0}, "on_each_pair's_order": {"agree": 0, "disagree": 0, "too_close_to_tell": 1}, "mean_difference": -0.029, "mean_absolute_difference_as_percent_of_the_mean_size": 5.4, "mean_absolute_difference_in_changes_between_members_as_percent_of_their_mean_size": null}}}, {"quantity": "the work of separation, in J/m²", "methods_and_checks": [{"for": ["MgO"], "about": "DFT at 0 K in the DFT code, on the lowest form that a search with potentials found, but for any that was set aside. r²SCAN relaxed it, and HSE06 and PBEsol are single points, scaled to their own bulk volumes. The boundary has the crystal's own composition. The parted faces keep the boundary's repeat, or a small multiple of it, with no larger reconstruction, and may keep part of the boundary. A larger repeat or a further search may find a weaker cut. Too few measurements could be compared to pass or fail our energies of oxides' boundaries. The mean error of r²SCAN was 0.83 J/m² for 2 loosely measured polycrystals, MgO and Al₂O₃ (45% of their size). Two or three ordered boundaries stood for each."}, {"for": ["TiN"], "about": "DFT at 0 K in the DFT code, on the lowest form that a search with potentials found, but for any that was set aside. r²SCAN relaxed it, and PBEsol and RPBE are single points, scaled to their own bulk volumes. The boundary has the crystal's own composition. The parted faces keep the boundary's repeat, or a small multiple of it, with no larger reconstruction, and may keep part of the boundary. A larger repeat or a further search may find a weaker cut. Our energies of conducting compounds' boundaries have no lab check, as we found no usable measurement."}], "members": [{"member": "MgO", "r²SCAN": 1.86, "HSE06": 1.65, "PBEsol": 1.76}, {"member": "TiN", "note": "Few or none of the search's random starts led straight to this form, so a lower one may well exist.", "r²SCAN": 3.27, "PBEsol": 3.46, "RPBE": 2.52}], "agreement": {"margin": 0.04, "all methods": {"on_each_member's_sign": {"agree": 2, "disagree": 0}, "on_each_pair's_order": {"agree": 1, "disagree": 0}}, "PBEsol against r²SCAN": {"on_each_member's_sign": {"agree": 2, "disagree": 0}, "on_each_pair's_order": {"agree": 1, "disagree": 0}, "mean_difference": 0.045, "mean_absolute_difference_as_percent_of_the_mean_size": 5.7, "mean_absolute_difference_in_changes_between_members_as_percent_of_their_mean_size": 20.6}}}, {"quantity": "the excess volume, in Å³/Å²", "methods_and_checks": [{"for": ["MgO"], "about": "DFT at 0 K in the DFT code, on the lowest form that a search with potentials found, but for any that was set aside. r²SCAN relaxed it, and HSE06 and PBEsol are single points, scaled to their own bulk volumes. The boundary has the crystal's own composition. The parted faces keep the boundary's repeat, or a small multiple of it, with no larger reconstruction, and may keep part of the boundary. A larger repeat or a further search may find a weaker cut. Too few measurements could be compared to pass or fail our energies of oxides' boundaries. The mean error of r²SCAN was 0.83 J/m² for 2 loosely measured polycrystals, MgO and Al₂O₃ (45% of their size). Two or three ordered boundaries stood for each."}, {"for": ["TiN"], "about": "DFT at 0 K in the DFT code, on the lowest form that a search with potentials found, but for any that was set aside. r²SCAN relaxed it, and PBEsol and RPBE are single points, scaled to their own bulk volumes. The boundary has the crystal's own composition. The parted faces keep the boundary's repeat, or a small multiple of it, with no larger reconstruction, and may keep part of the boundary. A larger repeat or a further search may find a weaker cut. Our energies of conducting compounds' boundaries have no lab check, as we found no usable measurement."}], "members": [{"member": "MgO", "r²SCAN": 0.63}, {"member": "TiN", "note": "Few or none of the search's random starts led straight to this form, so a lower one may well exist.", "r²SCAN": 0.85}]}]}